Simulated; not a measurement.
{"formula": "GaMo4S8", "space_group": "F-43m", "property": "relaxed structure and ground state", "method": {"name": "rVV10", "program": "VASP 6.6.1", "in_general": "The crystal is relaxed with density functional theory in VASP, a plane-wave PAW code, using rVV10, a nonlocal van der Waals functional, with spin. DFT starts from a learned potential's guess (PET-MAD or PET-OMat) where that lies near the starting structure, and from the starting structure too where the guess goes far. A few collinear magnetic orders are tried wherever a moment survives, and the relaxation keeps the starting symmetry unless such an order lowers it. All this is at 0 K, for perfectly ordered crystals, without zero-point energy, spin–orbit coupling or a Hubbard U. VASP gives the energies, forces and stresses, and our own optimiser moves the atoms and the cell, with the stress corrected for the finite cutoff.", "caveats": ["The ground state's runs didn't search the filling of the open d or f shell, so a state of lower energy, perhaps with a gap, may have been missed."]}, "caution": "Some of these results are doubtful; see the notes after them.", "values": {"volume_Å3_per_atom": 18.55, "density_g_per_cm3": 4.89, "formation_energy_eV_per_atom": -0.819, "band_gap_eV": 0.0, "magnetic_order": "ferromagnetic", "net_spin_moment_μB_per_formula_unit": 1.0, "largest_atomic_spin_moment_μB": 0.16}, "structure": {"cell": {"a": 9.88}, "sites": [["Ga", "4a", 0, 0, 0], ["Mo", "16e", 0.398, 0.398, 0.398], ["S", "16e", 0.1355, 0.1355, 0.1355], ["S", "16e", 0.634, 0.634, 0.634]], "relaxed_in": "rVV10", "starting_structure": "a measured one from the Crystallography Open Database", "before_relaxation": {"space_group": "F-43m", "cell": {"a": 9.74}, "sites": [["Ga", "4a", 0, 0, 0], ["Mo", "16e", 0.3974, 0.3974, 0.3974], ["S", "16e", 0.135, 0.135, 0.135], ["S", "16e", 0.6343, 0.6343, 0.6343]]}}, "measured": ["Measured at an unlisted temperature: a = 9.740 Å (Journal of Solid State Chemistry, 1984; COD 1008242). The relaxed volume is 4.4% larger. In the measured cell, the relaxed fractional coordinates put every atom within 0.01 Å of its measured place."], "notes_on_the_results": {"notes": ["Relaxed GaMo₄S₈: space group F-43m, 13 atoms in the primitive cell, 18.55 Å³ per atom, 4.89 g/cm³", "Neighbours: Ga has 4 S at 2.32 Å [GaS₄ tetrahedron]. Mo has 6 S (3 at 2.37 and 3 at 2.64 Å) and 3 Mo at 2.85 Å [MoS₆ octahedron, uneven bonds, angles 75 to 104°]. S1 has 1 Ga at 2.32 Å and 3 Mo at 2.64 Å. S2 has 3 Mo at 2.37 Å.", "Formation energy: −0.819 eV per atom, from α-Ga (space group Cmce), bcc Mo (space group Im-3m) and orthorhombic S₈ (space group Fddd).", "Magnetism: undecided, since a rougher run with opposed spins, which are slight within the atomic spheres, ended near or below parallel spins and wasn't followed up. The results here are for the lowest of the other states, which is ferromagnetic, with a net moment of 1.00 μB per formula unit (μ₀M = 0.048 T). The moments within atomic spheres, whose radii are about 0.4 of each atom's shortest bond and so grow with it, are Mo 0.16 μB.", "No state is clearly lower than this one, of those found from 18 collinear starts. With the full k-points, and relaxed only where that promised a gain, the best other state, which has no moments, lies 8.4 meV per Mo higher. One rougher run, whose opposed spins are slight within the atomic spheres, ended 2.4 meV per Mo above parallel spins, and isn't counted among the other states. So their lead may be smaller, and none is counted.", "The starting symmetry leaves electrons in a partly filled degenerate level, so strains that split it were tried too, and led to this state.", "That distortion strains the crystal by up to 0.2% and shifts atoms by up to 0.02 Å, which is averaged out in the structure above.", "Band gap (rVV10): none, so it is a metal. Its Fermi level lies about 0.2 eV below a gap of about 0.9 eV, with 1 hole between them for every 13 atoms. The density of states at the Fermi level, averaged over about 0.1 eV, is 0.59 per eV per atom. Its spin polarisation is 80%, in favour of the minority spin. It is a half-metal: the majority spin has a gap of 1.13 eV, with the Fermi level 0.09 eV above the gap's lower edge. But the average reaches an edge of that gap, so the polarisation isn't a half-metal's 100% in the other spin, and the crystal may only be near one."]}, "run_times": {"this_calculation": ["VASP, rVV10 single point, 20 runs (13 atoms): from 45 s to 3.2 min (both of those: 4×4×4 k-mesh, spin-polarised, light settings) on 16 vCPUs, summing to 37 min.", "VASP, rVV10 single point, 6 runs (26 atoms, 64 k-points, spin-polarised, light settings): 2.8 to 9.4 min each on 32 vCPUs, summing to 28 min.", "The learned potential PET-OMat, finite-difference Hessian to precondition DFT's relaxation, 4 runs (13 atoms): 7 to 10 s each on 4 vCPUs (AMD EPYC), summing to 36 s.", "VASP, rVV10 relaxation, 4 runs (13 atoms, spin-polarised): from 7.0 min (75 k-points, 5 steps) to 9.3 min (5×5×5 k-mesh, 4 steps) on 16 vCPUs (AMD EPYC), summing to 32 min.", "VASP, rVV10 single point with band energies (13 atoms, 192 k-points, bands at 69 k-points, spin-polarised): 7.0 min on 16 vCPUs (AMD EPYC).", "Together these used 35 vCPU-hours."]}}